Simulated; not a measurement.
{"property": "how strain changes a hop's barrier", "host": "bixbyite In2O3", "formula": "In2O3", "defect": "an interstitial F", "symbol": "F_i", "method": "Plane-wave PAW DFT, in a supercell of 160 sites with one k-point away from Γ, Gaussian smearing of 0.01 eV and no symmetry, at 0 K and without vibrations, dispersion or spin–orbit coupling. The starts are the lowest form and the highest saddle of the lowest path for long-range travel that a search with elastic bands had found in r²SCAN, without strain and with an older build. r²SCAN relaxed the atoms to 0.005 eV/Å without strain, and to 0.01 at each strain of the series. The saddle, to twice those forces, came from a minimum-mode search that tested its curvature and order once but not its ends, and was mostly followed by relaxations across that mode and our own Newton steps along it. HSE06 and PBEsol each moved the atoms again, without strain. Each method has its own lattice and elastic constants, and its cutoff's middle is 570 eV in r²SCAN, 510 eV in HSE06 and 510 eV in PBEsol. Each relaxed cell was searched for lower electronic states. A strained one starts from the unstrained structure and magnetic order, so another form may come lower under strain. Dipoles come from the stress less the perfect supercell's, averaged over the defect's own symmetry. Charged formation energies have Kumagai and Oba's correction, with r²SCAN's static permittivity and its slope in the strain. Their dipoles take the band edge's own slope, in place of the program's estimated offset. A barrier is a plain difference of energies.", "known_error": "This kind missed its check against measurements. The main methods missed five measured migration volumes, all small, by 93% of their mean size on average. Only one was in a host with a gap, germanium, where r²SCAN has the right sign but over twice the size. No saddle's anisotropy was checked. A migration volume can depend on the supercell's size, mostly in oxides and Ge. In r²SCAN a larger supercell changed 13 of 77 migration volumes by over 10% and 0.5 Å³, with a median of 19% among those. Ten of them were among the 32 in oxides, and two among the five in Ge.", "definitions": "Strain and stress are positive in tension. The conventional cell's a lies along x and its b in the plane of x and y, and tensors are listed as xx, yy, zz, yz, xz and xy. The elastic dipole is minus the formation energy's slope in the strain, with the atoms' chemical potentials fixed. The relaxation volume is that energy's slope in the pressure, where 1 Å³ is 6.24 meV/GPa. It's the crystal's change of volume at a fixed number of sites. An atom's listed neighbours are only its nearest, and may leave out bonds that are over about a tenth longer. A charged defect's values depend on where its electrons go, and have the Fermi level tied to the valence band's top unless they name the conduction band. Where a strain splits either edge, dipoles and slopes take its mean. The barrier is the saddle's energy over the lowest form's, which needn't lie beside it, and leaves out the defect's formation. The migration dipole is the saddle's less the mean over the lowest form's orientations, and a positive migration volume means that pressure raises the barrier. Under biaxial strain the crystal is a film on the named plane with a free face, and under uniaxial stress a bar along the named direction with free sides, both by linear elasticity. Slopes are for the printed orientation under each equivalent plane or direction. The series takes at each sign the one that lowers the energy most, as if the defect could turn, and does so for the form and the saddle separately, so it gives the easiest copy of this hop, which needn't be enough for long-range travel. The barrier's slopes hold only while a strain splits the lowest form's orientations by less than kT.", "notes": ["This charge needn't be the stable one at a given Fermi level."], "host_crystal": {"space_group": "Ia-3", "a_b_c_Å": {"r²SCAN": [10.157, 10.157, 10.157], "HSE06": [10.139, 10.139, 10.139], "PBEsol": [10.161, 10.161, 10.161]}, "volume_per_atom_Å3": {"r²SCAN": 13.1, "HSE06": 13.03, "PBEsol": 13.11}, "bulk_modulus_GPa": {"r²SCAN": 169, "HSE06": 171, "PBEsol": 159}, "elastic_constants_in_r²SCAN_GPa": {"C11": 254, "C12": 127, "C44": 65}, "band_gap_eV": {"r²SCAN": 1.67, "HSE06": 2.64, "PBEsol": 1.04}, "gap_under_pressure_meV_per_GPa": {"r²SCAN": 33.7, "HSE06": 37.1, "PBEsol": 33.1}}, "lowest_form": {"charge": -1, "net_spin_μB": 0, "structure_in_r²SCAN": {"point_group_within_0.1_Å": "3", "in_words": "One F lies between the sites, with 3 In at 2.23 Å, 1 In at 2.42 Å and 6 O at 2.45 to 2.55 Å.", "nearest_atoms_Å": ["F 0.00 0.00 0.00", "In 1.03 -1.42 -1.38", "In -1.42 1.38 -1.03", "In 1.38 1.03 1.42", "In -1.40 -1.40 1.40", "O -0.10 2.37 0.60", "O 2.37 -0.60 0.10", "O -0.60 -0.10 -2.37", "O -0.12 -0.02 2.55", "O -0.02 -2.55 0.12", "O -2.54 -0.12 0.02"]}, "Bader_charges_and_volumes_in_r²SCAN": "F -0.81 e and 10.2 Å³; the perfect host's In +1.96 e and 12.3 Å³; the perfect host's O -1.30 e and 13.6 Å³", "elastic_dipole_eV": {"r²SCAN": [6.8, 6.8, 6.8, 1.3, 1.3, -1.3], "HSE06": [7.3, 7.3, 7.3, 1.4, 1.4, -1.4], "PBEsol": [6.3, 6.3, 6.3, 1.1, 1.1, -1.1]}, "relaxation_volume_Å3": {"r²SCAN": 6.5, "HSE06": 6.8, "PBEsol": 6.4}, "relaxation_volume_with_the_Fermi_level_at_the_conduction_band_Å3": {"r²SCAN": 1.0, "HSE06": 0.9, "PBEsol": 1.1}}, "saddle": {"charge": -1, "net_spin_μB": 0, "structure_in_r²SCAN": {"point_group_within_0.1_Å": "1", "in_words": "One F lies between the sites, with 3 In at 2.18 to 2.29 Å, 3 O at 2.26 to 2.29 Å and 2 O at 2.54 to 2.56 Å. One O has 2 In at 2.01 to 2.11 Å, 1 F at 2.26 Å and 1 In at 2.29 Å, and lies 0.59 Å from a site of O, which in the perfect crystal has 4 neighbours at a mean 2.19 Å.", "nearest_atoms_Å": ["O 0.79 -0.68 -0.44", "F -0.79 0.68 0.44", "In 1.18 -2.02 -1.88", "In 1.41 0.64 1.09", "In -1.07 0.65 -1.72", "In -0.99 -1.53 0.72", "O -2.25 2.18 -0.42", "O -0.12 2.17 2.04", "O -2.41 -0.79 -0.84", "O -2.57 -0.33 1.98"]}, "Bader_charges_and_volumes_in_r²SCAN": "F -0.80 e and 9.6 Å³; O -1.30 e and 13.4 Å³", "elastic_dipole_eV": {"r²SCAN": [6.2, 11.7, 7.1, 2.8, 0.9, -2.5], "HSE06": [6.7, 12.0, 7.3, 2.7, 0.8, -2.8], "PBEsol": [5.8, 11.0, 6.7, 2.6, 1.0, -2.5]}, "relaxation_volume_Å3": {"r²SCAN": 7.9, "HSE06": 8.1, "PBEsol": 7.9}, "relaxation_volume_with_the_Fermi_level_at_the_conduction_band_Å3": {"r²SCAN": 2.5, "HSE06": 2.2, "PBEsol": 2.6}}, "hop": {"largest_moves_between_its_ends": "F by (-1.5, -1.6, 1.1) Å", "barrier_eV": {"r²SCAN": 1.77, "HSE06": 1.78, "PBEsol": 1.63}, "migration_dipole_eV": {"r²SCAN": [-0.6, 4.9, 0.3, 2.8, 0.9, -2.5], "HSE06": [-0.6, 4.6, 0.0, 2.7, 0.8, -2.8], "PBEsol": [-0.5, 4.6, 0.4, 2.6, 1.0, -2.5]}, "migration_volume_Å3": {"r²SCAN": 1.4, "HSE06": 1.3, "PBEsol": 1.5}, "slopes_of_the_barrier": {"meV_per_%_of_biaxial_strain": {"(0 0 1)": {"r²SCAN": -40, "HSE06": -40, "PBEsol": -37}, "(0 1 0)": {"r²SCAN": 53, "HSE06": 52, "PBEsol": 48}, "(1 0 0)": {"r²SCAN": -58, "HSE06": -52, "PBEsol": -55}}, "meV_per_%_of_strain_under_uniaxial_stress": {"[1 1 0]": {"r²SCAN": 20, "HSE06": 23, "PBEsol": 20}, "[1 -1 0]": {"r²SCAN": -47, "HSE06": -50, "PBEsol": -45}, "[1 0 -1]": {"r²SCAN": 30, "HSE06": 28, "PBEsol": 29}, "[1 0 1]": {"r²SCAN": 6, "HSE06": 7, "PBEsol": 3}, "[0 1 -1]": {"r²SCAN": 17, "HSE06": 18, "PBEsol": 16}, "[0 1 1]": {"r²SCAN": -57, "HSE06": -53, "PBEsol": -53}}}, "classical_rates_with_an_assumed_prefactor_of_1e13_per_s": {"at_400_°C": {"log10_of_hops_per_s": {"r²SCAN": -0.2, "HSE06": -0.4, "PBEsol": 0.8}, "factor_at_1_GPa_of_pressure": {"r²SCAN": 0.86, "HSE06": 0.87, "PBEsol": 0.85}, "range_of_the_methods_in_decades": 1.1}}}, "agreement_of_the_methods": "Each of the defect's volumes and slopes has 3 methods. Of the 13 that aren't close to zero, they agree on every sign, and their range is a median 10% of the largest size.", "series_in_r²SCAN": {"hydrostatic_pressure": {"volume_change_%": [-1.5, 0.0, 1.5], "pressure_GPa": [2.63, 0.0, -2.44], "lowest_form": {"mean_distance_from_F_to_its_4_nearest_In_Å": [2.266, 2.278, 2.291]}, "saddle": {"mean_distance_from_F_to_its_3_nearest_In_Å": [2.225, 2.237, 2.249]}, "barrier_eV": [1.792, 1.769, 1.747]}, "biaxial_strain_on_(0 0 1)_unless_another_is_named": {"strain_%": [-2.0, -1.0, 0.0, 1.0, 2.0], "stress_GPa": [-5.35, -2.6, 0.0, 2.47, 4.81], "volume_change_per_unit_strain": 1.0, "lowest_form": {"mean_distance_from_F_to_its_4_nearest_In_Å": [2.263, 2.27, 2.278, 2.286, 2.297]}, "saddle": {"plane": ["(0 1 0)", "(0 1 0)", null, "(1 0 0)", "(1 0 0)"], "mean_distance_from_F_to_its_3_nearest_In_Å": [2.227, 2.23, 2.237, 2.246, 2.26]}, "barrier_eV": [1.616, 1.704, 1.769, 1.7, 1.61]}, "uniaxial_stress_along_[1 1 0]_unless_another_is_named": {"strain_%": [-1.0, 0.0, 1.0], "stress_GPa": [-1.76, 0.0, 1.7], "volume_change_per_unit_strain": 0.34, "lowest_form": {"direction": ["[1 1 0]", null, "[1 -1 0]"], "mean_distance_from_F_to_its_4_nearest_In_Å": [2.276, 2.278, 2.282]}, "saddle": {"direction": ["[1 0 -1]", null, "[0 1 1]"], "mean_distance_from_F_to_its_3_nearest_In_Å": [2.243, 2.237, 2.237]}, "barrier_eV": [1.757, 1.769, 1.731]}}, "run_times": ["r²SCAN relaxation and search for lower states of the perfect supercell, in the DFT code (160 atoms): 91 s on 16 vCPUs (AMD EPYC).", "r²SCAN relaxation and search for lower states, in the DFT code (161 atoms): 78 s on 16 vCPUs (AMD EPYC).", "r²SCAN relaxations and searches for lower states under strain of the perfect supercell, in the DFT code, 8 runs (160 atoms): 135 to 301 s each on 16 vCPUs (AMD EPYC).", "r²SCAN relaxations and searches for lower states under strain, in the DFT code (161 atoms): 567 s on 16 vCPUs (AMD EPYC).", "r²SCAN saddle search and search for lower states, in the DFT code (161 atoms): 404 s on 16 vCPUs (AMD EPYC).", "r²SCAN saddle searches and searches for lower states under strain, in the DFT code (161 atoms): 906 s on 16 vCPUs (AMD EPYC).", "HSE06 relaxation and search for lower states of the perfect supercell, in the DFT code (160 atoms): 33 s on one H200.", "HSE06 relaxation and search for lower states, in the DFT code (161 atoms): 39 s on one H200.", "HSE06 saddle search and search for lower states, in the DFT code (161 atoms): 41 s on one H200.", "PBEsol relaxation and search for lower states of the perfect supercell, in the DFT code (160 atoms): 94 s on 8 vCPUs (AMD EPYC).", "PBEsol relaxation and search for lower states, in the DFT code (161 atoms): 128 s on 8 vCPUs (AMD EPYC).", "PBEsol saddle search and search for lower states, in the DFT code (161 atoms): 118 s on 8 vCPUs (AMD EPYC)."]}